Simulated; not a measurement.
{"formula": "Ca2NpMoO6", "space_group": "P2_1/c", "property": "magnetic ground state among collinear orders", "method": {"name": "r²SCAN+U (U = 1 eV on Np and 2.7 eV on Mo)", "program": "dft", "known_error": "Our tests don't give its error for the magnetic order of a compound of Np or Pu, and it can choose the wrong order, or give one to a crystal that really has none."}, "notes": ["The moments are spins alone, and a site's is that within a sphere whose radius is about 0.4 of its atom's shortest bond. That holds only a third to three quarters of a 4d or 5d ion's spin.", "The values with spin–orbit coupling rest on a further run, with no atom moved and the spins started along c. All the others leave it out. A small change in an actinide's spin doesn't show that the coupling matters little.", "The moments on neptunium are the spins alone, without the orbital moment, which opposes the spin and is usually as large or larger. The real moments on neptunium, and their order, may be quite different, or they may vanish.", "The gap in r²SCAN+U may be too narrow, but a U on Mo or W can also open a gap in a crystal that is really a metal."], "caution": "Some of these results are doubtful; see the notes after them.", "values": {"magnetic_order": "ferromagnetic", "kind_of_order_is_decided_in_this_method": true, "net_moment_μB_per_formula_unit": 5.0, "magnetisation_T": 0.44, "site_moments_μB": {"Np": 2.0, "Mo": 1.67}, "with_spin_orbit": {"sizes_of_spin_moments_μB": {"Np": 1.86, "Mo": 1.68}, "net_spin_moment_μB_per_formula_unit": 4.88}, "without_it_on_the_same_k_points": {"sizes_of_spin_moments_μB": {"Np": 2.0, "Mo": 1.67}, "net_spin_moment_μB_per_formula_unit": 5.0}, "list_of_orders": [{"order": "parallel spins", "energy_meV_per_magnetic_atom": 0}, {"order": "spins opposed in 1/6 of the Mo–Np pairs at 4.05 Å, none of the Np–Np pairs at 5.61 Å and half at 5.71 Å", "energy_meV_per_magnetic_atom": 8.7}, {"order": "spins opposed in 1/3 of the Mo–Np pairs at 4.05 Å, none of the Np–Np pairs at 5.61 Å and all at 5.71 Å", "energy_meV_per_magnetic_atom": 15.5}, {"order": "Mo opposed to Np (spins opposed in all of the Mo–Np pairs at 4.05 Å, none of the Np–Np pairs at 5.61 Å and none at 5.71 Å)", "energy_meV_per_magnetic_atom": 67}]}, "structure": {"cell": {"a": 5.607, "b": 5.847, "c": 9.805, "beta": 124.42}, "sites": [["Ca", "4e", 0.2659, 0.0558, 0.7503], ["Np", "2a", 0, 0, 0], ["Mo", "2d", 0.5, 0, 0.5], ["O", "4e", 0.136, 0.0519, 0.2529], ["O", "4e", 0.2558, 0.6967, 0.0612], ["O", "4e", 0.3685, 0.1991, 0.0609]], "relaxed_in": "r²SCAN+U (U = 1 eV on Np and 2.7 eV on Mo)", "starting_structure": "a calculated one from the Alexandria database"}, "ground_state": {"method": "r²SCAN+U", "program": "dft", "energy_above_hull_meV_per_atom": 58}, "notes_on_the_results": {"notes": ["By their coarse meshes of k-points, the list's energies can be several meV off.", "The pairs that O bridges at over 140° are Mo–O–Np at 4.05 Å (141 to 144°).", "This is the lowest state found from 18 collinear starts. The list's distances and energies, per Np or Mo atom, are from rougher runs with fewer k-points, on the structure relaxed from parallel spins. With the two compared states relaxed and with the full k-points, the best other state of short period (spins opposed in 1/3 of the Mo–Np pairs at 4.05 Å, none of Np–Np at 5.61 Å and all at 5.71 Å) lies 14.3 meV per Np or Mo atom higher. An order that turns over less often, as with two layers up and two down, or unevenly, as with one spin in four, lies closer to parallel spins, at +8.2 meV per Np or Mo atom with the full k-points, but isn't counted as the best other state. The list leaves out further states, from +26 up.", "The electrons with a U may settle in several states, and this is the lowest that a search found in this cell."]}}